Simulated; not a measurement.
{"formula": "Na4NiRhO6", "space_group": "C2", "property": "effective masses", "method": {"name": "r²SCAN+U without spin–orbit coupling or phonons, as the bare bands' conductivity masses, averaged over each edge's carriers at 300 K", "program": "The DFT code and BoltzTraP2 26.3.1"}, "notes": ["A carrier's mass is the harmonic mean over directions.", "The distance to the next band is the least at one k-point, among the states within 0.1 eV of the edge.", "The masses are averaged over magnetic domains.", "A density-of-states mass is that of one band with both spins which would hold as many carriers.", "The moments are held in their order, which a real crystal may have lost at 300 K. Another order, even of nearly the same energy, can halve or double a heavy mass.", "These masses can depend strongly on the U, and with the same U two codes differed by a quarter in one of our tests. Real carriers in such a crystal may hop as small polarons, which are left out.", "Coordinates of k are in the reciprocal axes of the conventional cell.", "The remaining notes are on the crystal's structure and ground state.", "r²SCAN+U can choose the wrong magnetic order, or give one to a crystal that really has none."], "caution": "Some of these results are doubtful; see the notes after them.", "values": {"electron_mass_mₑ": 2.5, "electron_masses_by_direction_mₑ": {"along b": 1.2, "at 6° from a": 3.1, "at 6° from the normal to the ab plane": 16}, "electron_density_of_states_mass_mₑ": 4.6, "effective_density_of_conduction_states_at_300_K_per_cm3": 2.5e+20, "conduction_bottom_at": "near k = (0.31, 0.3, −0.22)", "distance_to_the_next_conduction_band_of_its_spin_eV": 0.19, "distance_to_the_conduction_bottom_of_the_other_spin_eV": 2.11, "hole_mass_mₑ": 5.8, "hole_masses_by_direction_mₑ": {"at 5° from a": 3.4, "along b": 8.5, "at 5° from the normal to the ab plane": 9.7}, "hole_density_of_states_mass_mₑ": 6.9, "effective_density_of_valence_states_at_300_K_per_cm3": 4.6e+20, "valence_top_at": "near k = (0.32, 0.11, 0.28)", "distance_to_the_next_valence_band_of_its_spin_eV": 0.1, "distance_to_the_valence_top_of_the_other_spin_eV": 0.22}, "structure": {"cell": {"a": 5.349, "b": 9.171, "c": 5.584, "beta": 109.24}, "sites": [["Na", "2a", 0, 0, 0], ["Na", "2a", 0, 0.317, 0], ["Na", "2a", 0, 0.661, 0], ["Na", "2b", 0, 0.1575, 0.5], ["Ni", "2b", 0, 0.825, 0.5], ["Rh", "2b", 0, 0.489, 0.5], ["O", "4c", 0.1998, 0.656, 0.7058], ["O", "4c", 0.2556, 0.8466, 0.2929], ["O", "4c", 0.256, 0.9744, 0.7052]], "relaxed_in": "r²SCAN+U (U = 2.4 eV on Ni)", "starting_structure": "a guess, made by putting other elements into another crystal's structure, and relaxing or resizing it with learned potentials"}, "ground_state": {"method": "r²SCAN+U", "program": "dft", "energy_above_hull_meV_per_atom": 26, "magnetic_order": "ferrimagnetic"}, "notes_on_the_results": {"notes": ["The gap of these bands, 0.30 eV, is well under HSE06's, 1.53, but HSE06 can overstate the gaps of such compounds, so either may be the nearer.", "The real crystal may be a metal, without these band edges.", "The remaining notes are on the crystal's structure and ground state.", "A distortion to a lower symmetry strains the crystal by up to 1.1% and shifts atoms by up to 0.06 Å, which is averaged out in the structure that is given.", "The crystal has moments on Rh, which has no U, and in our tests on such compounds the gap in r²SCAN+U was typically a third of HSE06's.", "The ground state leaves out spin–orbit coupling, which is strong on Rh, and can change or remove the moments, and with them the order and any gap."], "on_the_method": {"known_error": "We have no test on magnets or on bands as narrow as its holes', whose masses depend strongly on the functional and the U, and whose real carriers often hop as small polarons."}}, "run_times": {"this_property": ["r²SCAN+U single point with band energies, 6 runs (12 atoms, 7×7×7 k-mesh, spin-polarised): from 15 s (bands at 2 k-points) to 96 s (bands at 226 k-points) on 16 vCPUs, summing to 4.7 min.", "BoltzTraP2, band interpolation and Boltzmann transport (12 atoms, 7 bands, 767 irreducible k-points): 19 s on 4 vCPUs (AMD EPYC).", "Together these used 76 vCPU-minutes."]}}